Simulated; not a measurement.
{"formula": "Al2GeSe", "space_group": "I-42d", "property": "point defect", "of": {"defect": "B on Ge's site"}, "method": {"name": "HSE06 supercell at one k-point, with the atoms held where r²SCAN left them after a search in PBEsol, and corrected for its size", "program": "VASP 6.6.1, with our DFT code for the band gap and the permittivities, and pydefect 0.10.1 for the correction", "known_error": "Only two deep acceptors' levels were checked, which were 0.06 and 0.13 eV deeper than measured."}, "notes": ["Charges from +1 to −1 were calculated, in a supercell of 48 atoms whose images lie 10.7 Å apart. There, at one mean-value k-point, away from Γ, VASP relaxed seven defect structures with PBEsol, and then, with r²SCAN, the best at each charge that the defect held. A relaxation stops, often at its first step in the second functional, once it is predicted to gain under 4 meV more in the first or 8 meV in the second, and that gain is counted. One that runs out of steps may have up to 50 meV left. The size correction (after Kumagai and Oba) uses a static permittivity of 12.1 to 12.4 by axis.", "Only the nearest neighbours are listed, so longer bonds may be left out.", "A shallow level's depth isn't the hybrid's own, since the model takes its mass and permittivity from the study in r²SCAN.", "The remaining notes are on the crystal's structure and ground state.", "The gap in r²SCAN is typically 20 to 30% too narrow, by our tests."], "caution": "Some of these results are doubtful; see the notes after them.", "values": {"host_band_gap_eV": 1.81, "stable_charges": [0, -1], "transition_levels": [{"charges": "0/-1", "above_valence_band_eV": 0.05, "below_conduction_band_eV": 1.76, "kind": "shallow acceptor"}]}, "structure": {"cell": {"a": 5.723, "c": 11.576}, "sites": [["Al", "8d", 0.2317, 0.25, 0.125], ["Ge", "4a", 0, 0, 0], ["Se", "4b", 0, 0, 0.5]], "relaxed_in": "r²SCAN", "starting_structure": "a calculated one from the Alexandria database"}, "ground_state": {"method": "r²SCAN", "program": "our DFT code", "energy_above_hull_meV_per_atom": 13, "magnetic_order": "none"}, "notes_on_the_results": {"notes": ["VASP then ran HSE06 on two of the defect's structures and on the perfect cell, with the atoms held. Those are the states that were stable in r²SCAN or might become so, and the hybrid hasn't tested any other charge. The valence-band top is the perfect cell's highest level, moved by r²SCAN's step from its k-point to the true top, and the gap of 1.8 eV is HSE06's by our DFT code.", "As the Fermi level rises through the gap, the defect's charge goes from 0 to −1. (0/−1) is shallow: no deeper state of its hole was found, and a hydrogen-like model with a calculated band mass of 0.54 free-electron masses binds it by roughly 0.049 eV. No positive state was found to be stable in the gap.", "Counting from the valence-band top, the study from r²SCAN's energies, in the same gap, has (0/−1) shallow, about 0.049 eV from the valence-band top by a hydrogen-like model.", "At a charge of −1, it has 4 Al at 2.08 Å, where Ge had 4 Al at 2.43 Å.", "In HSE06 some of the charge is in a band at a charge of 0, so that state is left out.", "These further numbers aren't settled. A state at a charge of 0 isn't counted, since some of the charge is in a band. If it is counted, then by HSE06's own states, at 0 and −1, (0/−1) lies 0.29 eV above the valence-band top. The energy of so spread a hole depends on the cell. At its one k-point, the perfect crystal's highest filled level lies 0.04 eV below the valence-band top, and the hole gains up to 0.12 eV by exchange with itself."]}, "run_times": {"this_property": ["Our DFT code, r²SCAN single point (8 atoms, 75 k-points): 6 s on 4 vCPUs (AMD EPYC).", "Our DFT code, HSE06 single point with band energies (8 atoms, 75 k-points, bands at 6 k-points): 67 s on 16 vCPUs (AMD EPYC).", "Our DFT code, r²SCAN single point with band energies (8 atoms, 5×5×5 k-mesh, bands at 4 k-points): 7 s on 4 vCPUs (AMD EPYC).", "Our DFT code, r²SCAN DFPT Γ-point phonons, permittivity and Born charges with their ground state (8 atoms, 75 k-points, further k-points of its own for the field's response): 32 s on 16 vCPUs (AMD EPYC).", "pydefect, finite-size charge corrections, 7 runs: 2 to 3 s each on 4 vCPUs, summing to 16 s.", "Its runs, timed or not, include those on the perfect crystal, and the semilocal search for the defect's structures."]}}